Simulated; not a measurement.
{"fragment": "TiI4", "formula": "TiI4", "covered_by": "H*, 12 in the cell, or 8.8 a nm²", "face": "γ-TiAl(110)", "about": "Part of a network of reactions for the thermal atomic layer deposition of TiAl on itself. The slab was cut from the crystal at rev-vdW-DF2's lattice (a = 2.808, c = 4.064 Å), and is 8.4 Å thick, with its lowest 57% of atoms held and Al outermost. Its indices are those of the usual four-atom cell, whose a is √2 times that one. In rev-vdW-DF2 it had the lowest surface energy, by only 1 to 3%, of 8 endings of 5 low-index faces that aren't polar, each in its smallest cell, at chemical potentials midway between those of the film's equilibria with its two neighbouring solids. In rev-vdW-DF2's tests of this slab with Cl, CO and an adatom, a finer k-mesh than the energies' moved an energy of adsorption by up to 0.02 eV (1.3%), a wider cell (where the site was the same) by 0.02 eV (1.4%), and more held layers by 0.09 eV (6.0%), where the percentages are of those energies' mean size. The film is taken to be this form of the crystal, though it may grow in another, or be amorphous. The clean slab has no moment in rev-vdW-DF2, but r²SCAN+rVV10 has a magnetic state that is 5 meV an atom lower, which isn't used.", "method": "Plane-wave PAW DFT in our DFT code. rev-vdW-DF2 made the structures and vibrations, from starts that learned potentials proposed, and r²SCAN+rVV10, optB88-vdW and RPBE are single points on those structures. optB88-vdW is close kin to rev-vdW-DF2, so their agreement shows little. RPBE has no dispersion, so it binds large fragments too weakly, to the slab and to each other. A star marks what is adsorbed. Energies are electronic, with no zero-point energy unless they say so. PET-MAD ran with D3 dispersion. The slab is Al48Ti36, with its lowest 48 atoms held, in a cell of 1.37 nm² by 25 Å, with a dipole correction. Its k-mesh is 2×2 shifted for structures and 3×3 for energies, which are extrapolated from a Gaussian smearing of 0.2 eV. Each energy had a search for lower electronic states. rev-vdW-DF2's also tested for a magnet, and the other methods have spin only where it found one. In a bond or a structure the slab's atoms are marked (s) and the layer's (l), and z is from the slab's highest atom under the layer alone. Atoms count as bonded within 1.22 times the sum of their covalent radii plus 0.1 Å, and hollows of different stacking aren't told apart. Wavenumbers are with the slab held still, so by the reduced mass the stretch of a bond to one of its atoms is too low, by up to about half where that atom is much the lighter. The layer is held still too, so the stretch of a heavy atom's bond to one of its light atoms can be several times too low. The layer's copies are spectators, and whatever the equation names is added to them. Every structure has that same count, which stay whole on the slab but are arranged anew, and its energy is taken against the layer alone, as its own search arranged it, which needn't be the lowest way. What is added can squeeze the spectators into the rest of a small cell, which can cost more than on a wide face at this coverage. Only a metal atom that is added, bare or in a complex, may bond to spectators, and not if one of its ligands is their like. Any other bond to one counts as another species, and so as another step. Whether such a layer would form, or last at a process's temperature, isn't tested here.", "the_layer_alone_in_rev-vdW-DF2": {"copies_by_their_bonds": {"H to 1 Al and 2 Ti": 12}}, "known_errors": ["Against 9 binding energies of H, O and small molecules on Ru, Rh and Ir, derived from measurements, the mean absolute error was 0.33 eV (29% of the mean size) in rev-vdW-DF2, 0.49 (43%) in r²SCAN+rVV10, 0.33 (29%) in optB88-vdW and 0.29 (25%) in RPBE. In rev-vdW-DF2, all of them were too strong. RPBE's error is mostly that of NH₃ and two alkanes, which it binds too weakly or not at all. In rev-vdW-DF2, 7 differences between them of over 0.2 eV (0.61 on average) were 25% off, and 100% had the right sign. So rev-vdW-DF2 missed our pass mark (0.2 eV and 25%, with differences under 50% off and 85% right in sign). Trends between faces are barely tested. No measured case had a halogen, a precursor or a large ligand, or was on Mo or a compound.", "In all 26 whole reactions that were checked against tabulated enthalpies (of metal halides, carbonyls and RuO₄), all four methods put the way from the gaseous precursor to the film too far uphill, by a mean 1.6 to 1.9 eV a molecule (47% to 57% of the mean size). Their spread doesn't show this error, and how it's shared among the steps is unknown.", "That check is of clean faces. Among spectators only two values were checked, water's binding among O on Ru and CO's barrier to burning among O on Rh (with 0.44 of a layer, against the measured 0.5), and the mean absolute error was 0.18 eV (20% of the mean size) in rev-vdW-DF2, 0.33 (37%) in r²SCAN+rVV10, 0.18 (21%) in optB88-vdW and 0.27 (30%) in RPBE. These are too few for a pass.", "A lower arrangement may exist. A fragment that is no step's reactant has seldom had such a start.", "Of 161 random states and tops on covered faces, a search twice as long from another seed found one lower by over 0.1 eV for 29 (18%), by 1.12 eV at most, and only a higher one for 25. It found one for 1 of the 2 that had none.", "In 14 random cases with no spin in the narrower cells, VASP's r²SCAN+rVV10 gave the saddles' heights over their two ends within 0.008 eV of this program's on average (1.0% of their mean size), and 0.04 eV at worst."], "search": "The learned potential PET-MAD relaxed 56 starts, and then 48 changes to the lowest. The starts brought the free molecule down onto the layer or into a hole in it, or took its poses from the clean face, so a lower form may lie behind a barrier. Another learned potential relaxed the lowest again. DFT relaxed 5 of the proposed structures.", "reaction": "TiI4(g) → TiI4*", "its_energy_eV": {"covered": {"rev-vdW-DF2": -2.63, "r²SCAN+rVV10": -2.7, "optB88-vdW": -2.79, "RPBE": -1.54, "range": "1.25 eV, 52% of their mean size (0.16 eV without RPBE)", "signs": "agree"}, "clean": {"rev-vdW-DF2": -0.99, "r²SCAN+rVV10": -0.96, "optB88-vdW": -1.12, "RPBE": -0.17}}, "rise_from_the_clean_face_eV": {"rev-vdW-DF2": -1.63, "r²SCAN+rVV10": -1.75, "optB88-vdW": -1.68, "RPBE": -1.36, "range": "0.39 eV, 24% of their mean size (0.12 eV without RPBE)", "signs": "agree"}, "entrance": "PET-MAD pressed the molecule through the layer onto the slab and lifted it off in several ways, and DFT relaxed only the highest point of the lowest one or two, with the height of its centre held and springs that keep its bonds from stretching far, which can raise it. A point whose layer then moved by over 0.8 Å is passed over, so the easiest way in may be lower. It lay 2.9 Å from the slab, and at -1.03 eV against the free molecule in rev-vdW-DF2. So no clear barrier over the gas was seen, but the potential may hide one further in. In rev-vdW-DF2 it takes 0.8 eV/Å to hold it there, so it's on a steep slope, and the top lies elsewhere. The layer moved by up to 0.3 Å in that relaxation, so a point further in may lie higher.", "in_rev-vdW-DF2": {"bonded": "Ti to 2 Al and 1 Ti; I to 1 Al (×4)", "bonded_on_the_clean_face": "I to 1 Al (×3)", "bonds_to_the_slab_Å": {"Ti1–Al(s)": [2.69, 2.69], "Ti1–Ti(s)": [3.4], "I2–Al(s)": [2.72], "I3–Al(s)": [2.73], "I4–Al(s)": [2.72], "I5–Al(s)": [2.71]}, "own_bonds_Å": {"Ti1–I2": 2.96, "Ti1–I3": 2.96, "Ti1–I4": 2.98, "Ti1–I5": 2.96}, "bader_charge_e": -1.53, "bader_charges_e": {"Ti1": 1.09, "I2": -0.66, "I3": -0.66, "I4": -0.66, "I5": -0.65}, "work_function_eV": {"the_layer_alone": 3.82, "with_it": 4.64}, "moment_of_the_cell_μB": 1.21, "to_the_nearest_spectators_Å": ["Ti1–H(l) 3.32", "Ti1–H(l) 3.39", "I4–H(l) 3.41"], "structure_Å": "Ti1 0.00 0.00 1.82; I2 -1.94 2.04 2.77; I3 1.94 2.02 2.78; I4 1.94 -2.06 2.77; I5 -1.92 -2.03 2.79; Ti(s) 0.02 1.40 -1.27; Al(s) -1.93 -0.04 -0.05; Al(s) 1.94 -0.04 -0.04; Al(s) -2.02 2.78 0.15; Al(s) 2.00 2.82 0.17; Al(s) 1.95 -2.88 0.18; Al(s) -1.96 -2.83 0.20; H(l) -0.03 2.80 0.03; H(l) -0.03 -2.88 0.03; H(l) 3.81 -2.84 0.03"}, "notes": ["TiI4* is bound differently on the clean face (I to 1 Al (×3)), so the two faces' values are of unlike states."], "doubts": ["Some of these results are doubtful; see the notes after them."], "notes_on_the_results": {"doubts": ["TiI4* has a moment, but r²SCAN+rVV10 would make the whole slab a magnet. So that method ran without spin, and its energy includes rev-vdW-DF2's change with spin, of -0.13 eV.", "TiI4* on the clean face has a moment, but r²SCAN+rVV10 would make the whole slab a magnet. So that method ran without spin, and its energy includes rev-vdW-DF2's change with spin, of -0.06 eV.", "TiI4* on the clean face has a moment in RPBE that differs from rev-vdW-DF2's by over 2 μB, so that energy may include the slab's own magnetism."]}, "run_times": ["a search for a fragment's layers with the learned potential PET-MAD (116 atoms): 2,488 s on 16 vCPUs (AMD EPYC).", "anneals by molecular dynamics, and relaxations with a learned potential, and not DFT (96 atoms): 141 s on one shared H100.", "relaxations with a learned potential, and not DFT, 2 runs (96 to 101 atoms): 1 s each on one shared H100.", "rev-vdW-DF2 relaxation of a slab in our DFT code, 10 runs (96 to 101 atoms): 57 to 497 s each on 16 vCPUs (AMD EPYC, Intel Xeon).", "rev-vdW-DF2 single point on a slab in our DFT code, with a search for lower electronic states, 7 runs (96 to 101 atoms): 23 to 502 s each on 16 vCPUs (AMD EPYC, Intel Xeon).", "a search for a fragment's poses with the learned potential PET-MAD (89 atoms): 401 s on 16 vCPUs (AMD EPYC).", "a search for a fragment's poses among spectators with the learned potential PET-MAD (101 atoms): 958 s on 16 vCPUs (Intel Xeon).", "r²SCAN+rVV10 single point on a slab in our DFT code, with a search for lower electronic states, 4 runs (96 to 101 atoms): 142 to 470 s each on 16 vCPUs (AMD EPYC, Intel Xeon).", "optB88-vdW single point on a slab in our DFT code, with a search for lower electronic states, 2 runs (96 atoms): 52 to 64 s each on 16 vCPUs (AMD EPYC, Intel Xeon).", "RPBE single point on a slab in our DFT code, with a search for lower electronic states, 2 runs (96 atoms): 41 to 61 s each on 16 vCPUs (AMD EPYC, Intel Xeon).", "rev-vdW-DF2 single point on a slab in our DFT code, with a search for lower electronic states, 2 runs (101 atoms): 140 to 253 s each on 32 vCPUs (AMD EPYC).", "rev-vdW-DF2 force constants of an adsorbate by finite differences in our DFT code (101 atoms): 863 s on 16 vCPUs (Intel Xeon).", "optB88-vdW single point on a slab in our DFT code, with a search for lower electronic states, 2 runs (101 atoms): 167 to 222 s each on 32 vCPUs (AMD EPYC).", "RPBE single point on a slab in our DFT code, with a search for lower electronic states, 2 runs (101 atoms): 152 to 199 s each on 32 vCPUs (AMD EPYC).", "rev-vdW-DF2 relaxation with a molecule's height held in our DFT code, with the learned potential PET-MAD choosing the steps, 2 runs (101 atoms): 372 to 870 s each on 16 vCPUs (AMD EPYC, Intel Xeon)."]}